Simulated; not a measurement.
{"formula": "C3H3CsN2O3S", "space_group": "P2_1/c", "property": "spin–orbit splittings at the band edges", "method": {"name": "r²SCAN with spin–orbit coupling", "program": "dft", "known_error": "In our tests on 11 semiconductors with no atom heavier than tellurium, r²SCAN's split-off energies were typically 5% under the measured ones (in Carrier and Wei, arXiv:cond-mat/0403409), while its gaps are usually too narrow, and its spin splittings have had only one test against measurement (Sakano et al., arXiv:1205.3005)."}, "notes": ["The bands, and so the gap, were made self-consistent with spin–orbit coupling, with no atom moved.", "The crystal has an inversion, which with time reversal keeps every level twofold, so no band's spins are split.", "Coordinates of k are in the reciprocal axes of the conventional cell.", "The remaining notes are on the crystal's structure and ground state.", "The gap in r²SCAN+rVV10 is typically 20 to 30% too narrow, by our tests."], "structure": {"cell": {"a": 8.794, "b": 7.986, "c": 9.612, "beta": 91.48}, "sites": [["Cs", "4e", 0.0913, 0.1723, 0.1931], ["C", "4e", 0.4035, 0.7412, 0.5744], ["C", "4e", 0.445, 0.6133, 0.665], ["C", "4e", 0.4602, 0.2118, 0.4887], ["O", "4e", 0.1158, 0.6832, 0.5718], ["O", "4e", 0.2024, 0.5453, 0.1549], ["O", "4e", 0.2121, 0.6111, 0.9081], ["N", "4e", 0.3438, 0.1963, 0.9412], ["N", "4e", 0.4052, 0.0903, 0.849], ["H", "4e", 0.3354, 0.0122, 0.7918], ["H", "4e", 0.3798, 0.5446, 0.7393], ["H", "4e", 0.4417, 0.1165, 0.5657], ["S", "4e", 0.22, 0.6774, 0.0492]], "relaxed_in": "r²SCAN+rVV10", "starting_structure": "a measured one from the Crystallography Open Database"}, "values": {"r²SCAN_gap_without_the_coupling_eV": 4.97, "r²SCAN_gap_with_the_coupling_eV": 4.96, "valence_top_at": "zone-boundary point k = (0.5, 0.5, −0.5)", "conduction_bottom_at": "Γ", "valence_spin_splitting_meV": 0, "valence_spin_splitting_coefficient_α_eV_Å": 0, "conduction_spin_splitting_meV": 0, "conduction_spin_splitting_coefficient_α_eV_Å": 0}, "ground_state": {"method": "r²SCAN+rVV10", "program": "dft", "energy_above_hull_meV_per_atom": 215, "magnetic_order": "none"}, "notes_on_the_results": {"notes": ["Without the coupling, neither edge is a threefold level that lies clear of the other bands, so no split-off energy is given."]}, "run_times": {"this_property": ["r²SCAN single point, 2 runs (52 atoms): 11 s (3×3×3 k-mesh) and 19 s (75 k-points) on 16 vCPUs (AMD EPYC).", "r²SCAN single point with band energies, 2 runs (52 atoms, 3×3×3 k-mesh): 20 s (bands at 38 k-points) and 31 s (bands at 69 k-points) on 16 vCPUs (AMD EPYC).", "r²SCAN+SOC single point with band energies (52 atoms, 3×3×3 k-mesh, with a search for the band edges over many further k-points): 54 s on 16 vCPUs (AMD EPYC).", "Together these used 36 vCPU-minutes."]}}